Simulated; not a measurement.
{"formula": "C12H13F3N2O4", "space_group": "P2_1", "property": "orbital make-up of the electronic states", "method": {"name": "r²SCAN+rVV10, with Löwdin's projections of the states", "program": "our DFT code", "known_error": "In our tests on 61 crystals, our DFT code and VASP agreed within 0.05 eV on a centre and 1 point on a share nine times in ten, but another choice of orbitals often changes a share by 10 to 60% of itself, and typically moves a centre by 0.1 eV, or by 0.3 for an early metal's d and 0.7 for a metal's p."}, "notes": ["Our DFT code projects the states on free atoms' orbitals, made orthogonal by Löwdin's method, and our own script averages over energy, so counts and shares are approximate.", "A shell's centre is the mean energy of the middle 80% of its filled states, over all its element's atoms, and its marks are the means around their 10% and 90% points. Its count includes its share of the bonds, so a formally empty shell has one too.", "What a shell has below the lowest energy that is counted, as in the 2s bands of N, O and F, is left out, so its count can be short.", "Energies are from the valence-band top, and states are counted down to −12 eV. A shell may have gaps between its marks, so its centre is a mean and needn't be a level. Weight in a distant band can pull a mark far out, and the centre too.", "The shares of the highest filled and the lowest empty state are means over any states that are degenerate with them. Those within 0.3 eV can differ, since a flatter band nearby can outweigh that state.", "The rest of the states lies in shells that aren't named, such as most elements' outer s, or in no orbital, as between the atoms.", "The remaining notes are on the crystal's structure and ground state.", "In a crystal of molecules, the gap in r²SCAN+rVV10 was typically 35 to 45% narrower than by G₀W₀ in our tests."], "values": {"filled_shells": {"C 2p": {"electrons_per_atom": 2.5, "centre_eV": -4.68, "lower_mark_eV": -9.2, "upper_mark_eV": -0.7}, "H 1s": {"electrons_per_atom": 0.6, "centre_eV": -5.53, "lower_mark_eV": -9.2, "upper_mark_eV": -2.1}, "O 2p": {"electrons_per_atom": 4.5, "centre_eV": -3.38, "lower_mark_eV": -7.5, "upper_mark_eV": -0.7}, "N 2p": {"electrons_per_atom": 3.7, "centre_eV": -5.79, "lower_mark_eV": -8.9, "upper_mark_eV": -0.4}, "F 2p": {"electrons_per_atom": 5.1, "centre_eV": -5.67, "lower_mark_eV": -9.2, "upper_mark_eV": -4.0}}, "shares_within_0.3_eV_of_the_valence_band_top_percent": {"C 2p": 60, "N 2p": 21, "O 2p": 11, "H 1s": 4, "F 2p": 1, "the rest": 4}, "shares_within_0.3_eV_of_the_conduction_band_bottom_percent": {"C 2p": 67, "O 2p": 20, "H 1s": 3, "N 2p": 2, "the rest": 8}, "shares_of_the_highest_filled_state_percent": {"C 2p": 95, "O 2p": 2, "H 1s": 2, "the rest": 1}, "shares_of_the_lowest_empty_state_percent": {"C 2p": 89, "H 1s": 1, "O 2p": 1, "the rest": 10}}, "structure": {"cell": {"a": 7.796, "b": 5.872, "c": 13.6, "beta": 93.12}, "sites": [["C", "2a", 0.0114, -0.0069, 0.3718], ["C", "2a", 0.143, 0.5933, 0.038], ["C", "2a", 0.1648, 0.7231, 0.1234], ["C", "2a", 0.1758, 0.1335, 0.3991], ["C", "2a", 0.2126, 0.6659, 0.9513], ["C", "2a", 0.2525, 0.9293, 0.1211], ["C", "2a", 0.2906, 0.1145, 0.7931], ["C", "2a", 0.3068, 0.8675, 0.9498], ["C", "2a", 0.3241, 1, 0.0349], ["C", "2a", 0.3499, 0.0604, 0.6911], ["C", "2a", 0.3926, 0.9465, 0.8598], ["C", "2a", 0.4005, 0.8109, 0.7012], ["H", "2a", 0.0732, 0.4336, 0.0388], ["H", "2a", 0.1176, 0.6618, 0.1919], ["H", "2a", 0.1534, 0.0807, 0.7954], ["H", "2a", 0.1948, 0.5642, 0.8853], ["H", "2a", 0.2495, 0.078, 0.6323], ["H", "2a", 0.2691, 1.0331, 0.1869], ["H", "2a", 0.3161, 0.2903, 0.8151], ["H", "2a", 0.3449, 0.4922, 0.4071], ["H", "2a", 0.3508, 0.7684, 0.4415], ["H", "2a", 0.3963, 0.1575, 0.0335], ["H", "2a", 0.4772, 0.1052, 0.5256], ["H", "2a", 0.5294, 0.8616, 0.3329], ["H", "2a", 0.5197, 1.0163, 0.8805], ["O", "2a", 0.1909, 0.3183, 0.357], ["O", "2a", 0.2727, 0.0395, 0.4639], ["O", "2a", 0.4214, 0.7516, 0.7958], ["O", "2a", 0.422, 0.6773, 0.6353], ["N", "2a", 0.4264, 0.6331, 0.42], ["N", "2a", 0.5052, 0.1936, 0.6735], ["F", "2a", 0.0744, 0.5677, 0.7104], ["F", "2a", 0.0491, 0.7721, 0.3572], ["F", "2a", 0.097, 0.5011, 0.5546]], "relaxed_in": "r²SCAN+rVV10", "starting_structure": "a measured one from the Crystallography Open Database"}, "ground_state": {"method": "r²SCAN+rVV10", "program": "our DFT code", "energy_above_hull_meV_per_atom": 276, "magnetic_order": "none"}, "notes_on_the_results": {"notes": ["The remaining notes are on the crystal's structure and ground state.", "Its volume ends 9% smaller than in the measured structure from which it began. The calculation leaves out thermal and zero-point expansion."]}, "run_times": {"this_property": ["Our DFT code, r²SCAN+rVV10 single point with density of states (68 atoms, 60 k-points, 280-point k-mesh for the density of states): 1.9 min on 16 vCPUs (AMD EPYC)."]}}